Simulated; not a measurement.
{"subject": "A step of wet etching: the Si–O bond of Si(OSiH₃)(CH₃)₂–OSiH₃, attacked in water by F⁻, with 3 further water molecules", "context": "The cluster is a free molecule that stands for one site of a low-k organosilicate, with no lattice to hold it. The etchant is met in ammonium fluoride and buffered HF. Clusters and etchants are crossed systematically, so this needn't be a workable etch, and one step's rate isn't a film's etch rate.", "cluster_smiles": "C[Si:1](C)(O[SiH3])[O:2][SiH3]", "etchant_smiles": "[F-:3]", "numbered_atoms": "1 is the centre, 2 leaves it, and 3 or an atom like it attacks. Protons on N, O, S and halogens are free to move, so the names are of the starting forms.", "total_charge": -1, "method": {"search": "A learned potential (OrbMol-v2), with a correction for the solvent that we fitted to DFT, searched at random for the complexes, intermediates and saddles, with protons passing directly or by way of the other molecules. It kept only paths on which the named etchant breaks the named bond, though a water may bind the centre too, and which leave the cluster's other bonds whole. So an attack by another of the molecules, on another bond or on a capping group may be faster. Most of that search ran on a quicker network that we taught to copy the potential, which then refined the lowest. All structures are closed shells, so no path by way of radicals, or of the solid's own electrons and holes, was searched.", "structures_and_vibrations": "B3LYP-D4 in PySCF, in a C-PCM continuum of water with SMD's radii (but at least 2 Å for metals), then converged the lowest candidates, followed each saddle downhill to both its ends by relaxations in short steps, and gave the vibrations, by differences of its forces. Its basis is def2-SVP on H to F, and def2-TZVP on heavier atoms without the main groups' f functions, with diffuse functions on N, chalcogens and halogens. Every structure, vibration and energy here is from DFT or beyond. ", "energies": "Final energies are single points by PySCF, in the def2-TZVPD basis with density fitting, in SMD's continuum of water at 25 °C, with SMD18's radii for Br and I and at least 2 Å for each metal. Elements past Kr have def2's scalar-relativistic core potentials, and there is no other relativity, no spin–orbit coupling and no counterpoise correction. The second continuum is C-PCM, with 1.2 times the van der Waals radii (1.32 Å for H, and at least 2.4 Å for metals) and no surface tensions. The values in a vacuum are on the same structures. There most ions with two or more negative charges don't bind their last electrons, which only the basis holds in. CCSD(T) is a composite estimate of its basis limit in a vacuum, with ωB97M-V's solvation energy added: Hartree–Fock in quadruple zeta, MP2's correlation extrapolated from triple and quadruple zeta (both by PySCF), and Psi4's DLPNO-CCSD(T) less its local MP2 in triple zeta, with its normal cut-offs, but for a tight one on pairs and looser ones on triples. The bases are jun-cc-pV(n+d)Z for H, B to F and Al to Cl, cc-pwCVnZ for the d block, and aug-cc-pwCVnZ less its highest diffuse shell for the heavier p block, with core potentials from Cu on. The d block's outer cores and the heavier p block's d shells are correlated, and other cores are frozen. On 14 small reactions of ours, the local approximation was 0.014 eV (0.6% of their mean size) from canonical CCSD(T) on average, and at most 0.04 eV (3%), and bound every complex a little too weakly.", "charges_and_bond_orders": "Charges, Wiberg's bond orders (both in intrinsic atomic orbitals) and frontier levels are ωB97M-V's in SMD. Atoms are numbered by their lines in that point's own structure, and angles are in degrees.", "free_energies": "A free energy adds to each method's energy the zero-point and thermal terms of a rigid rotor and harmonic oscillator, with Grimme's free-rotor entropy for soft modes, at 1 mol/L. Each state is the lowest arrangement that was found for it, with no symmetry number or entropy of conformers, so values are for one bond. Changes of conformer and of hydrogen bonds, the moves of protons away from an intermediate's centre or within the reactants' and products' complexes, and a metal's uptake of water are all taken to be fast.", "barriers_and_rates": "The barrier is the largest rise in free energy along the path, from the separate reactants, their complex, or any intermediate that is reached before that rise's top. B3LYP-D4, with estimated thermal terms, judges which minima off the path are so reached. But where such a minimum seemed deep enough to raise the barrier, and its way in lay within about 30 kJ/mol of that top, ωB97M-V at 25 °C settles it for all methods. Every method's barrier is along the path that is lowest by ωB97M-V, which needn't be its own lowest. Rates are Eyring's, with no tunnelling or recrossing. The continuum is that of pure water at 25 °C at every temperature, which is a rough stand-in for a hot or concentrated bath, and its own entropy is counted in the energy. Bringing molecules together costs a gas's entropy here, so a barrier from the separate reactants probably grows too fast with temperature, by roughly 15 kJ/mol in 100 K, and these rates give no reliable activation energy."}, "known_errors": "These calculations missed their check against measurements, in every method. On 31 measured rates of molecules in water, ωB97M-V's barriers are 13 kJ/mol (17%) off on average, which is over a hundredfold in rate. It orders 49 of 53 clearly different pairs of molecules' rates rightly, but its differences are about as far off as the measured ones are large. Against 19 etch rates of Si, Ge and their compounds, each taken as one site's barrier, it's 27 kJ/mol (30%) off, and orders only 16 of 21 clear pairs rightly, so it doesn't predict selectivities. Its 22 activation energies are 30 kJ/mol (51%) too low on average. No molecule tested an oxidation, fluoride's attack on Si, or any bond of Si or Ge but Si–O, and nothing tested HfO₂, ZrO₂, a low-k film or any III–V compound but AlN. For Si–O bonds, ωB97M-V's barriers are 13 kJ/mol (19%) too high on average for four methylsiloxanes with H₃O⁺ and OH⁻, but 30 (30%) too low against six etch rates of silica. In our own tests, three new searches in place of the one, with an earlier and less thorough way of following them up, moved 102 barriers by 4 kJ/mol (6%) on average, 13 of them by over 10, and by at most 26. Converging and vibrating the structures again in a triple-zeta basis on every atom moved 21 smaller cases' barriers by 1.2 kJ/mol (1.4%) on average, and by at most 4. The forces leave out the grid's response. Adding it, on a finer grid, moved 34 structures' free energies by 0.3 kJ/mol on average (0.4% of a typical barrier), and by at most 3.", "separate_reactants": {"about": "The zero of every level is the cluster alone at 1 mol/L, and the etchant together with its waters at 1 mol/L, each in the continuum.", "cluster": {"centre": "Si2", "centre's_charge": 1.73, "centre's_neighbours": [{"atoms": "Si2–O6", "group": "O(Si), which leaves", "length_ang": 1.654, "bond_order": 0.71, "charge": -1.01, "hydrogen_bonds_accepted": 0}, {"atoms": "Si2–C1", "group": "CH₃", "length_ang": 1.85, "bond_order": 0.82, "charge": -0.93, "angle_from_the_leaving_atom": 108}, {"atoms": "Si2–C3", "group": "CH₃", "length_ang": 1.85, "bond_order": 0.82, "charge": -0.93, "angle_from_the_leaving_atom": 110}, {"atoms": "Si2–O4", "group": "O(Si)", "length_ang": 1.654, "bond_order": 0.71, "charge": -1.01, "hydrogen_bonds_accepted": 0, "angle_from_the_leaving_atom": 107}], "highest_filled_eV": -10.277, "lowest_empty_eV": 0.916}, "etchant_with_its_waters": {"molecules": "F⁻ + 3 H₂O", "highest_filled_eV": -11.043, "imaginary_modes_counted_as_real_per_cm": ["44i"]}}, "mechanism": "associative: the centre takes a new group, and the bond breaks afterwards", "lowest_path_found": [{"point": "the reactants' complex", "molecules": "Si₃C₂H₁₂O₂ + F⁻ + 3 H₂O", "free_energy_at_25_C_kJ_per_mol": {"ωB97M-V": 39.1, "PBE0-D3(BJ)": 38.1, "r²SCAN-D4": 36.4, "LC-ωPBE-D3(BJ)": 41.1, "ωB97M-V in C-PCM": 46.2}, "energy_without_thermal_terms_by_ωB97M-V_kJ_per_mol": -31.1, "centre": "Si2", "centre's_charge": 1.7, "centre's_neighbours": [{"atoms": "Si2–O6", "group": "O(Si), which leaves", "length_ang": 1.663, "bond_order": 0.7, "charge": -1.0, "hydrogen_bonds_accepted": 1}, {"atoms": "Si2–C1", "group": "CH₃", "length_ang": 1.851, "bond_order": 0.82, "charge": -0.93, "angle_from_the_leaving_atom": 109}, {"atoms": "Si2–C3", "group": "CH₃", "length_ang": 1.844, "bond_order": 0.84, "charge": -0.92, "angle_from_the_leaving_atom": 108}, {"atoms": "Si2–O4", "group": "O(Si)", "length_ang": 1.66, "bond_order": 0.7, "charge": -1.0, "hydrogen_bonds_accepted": 1, "angle_from_the_leaving_atom": 107}]}, {"point": "held point 1", "what": "No clearly lower saddle was found for this part, in which Si2–F8 forms. So B3LYP-D4 held that bond at a series of lengths, and relaxed each structure from its neighbour, starting from an arrangement that the learned potential had searched for. This is that scan's highest point.", "scan's_lengths_ang": [1.94, 1.97, 2.12, 2.29, 2.45], "scan's_B3LYP-D4_energies_above_a_minimum_with_the_bond_whole_kJ_per_mol": [2.0, 1.4, -1.2, -3.7, -6.3], "free_energy_at_25_C_kJ_per_mol": {"ωB97M-V": 58.5, "PBE0-D3(BJ)": 69.0, "r²SCAN-D4": 58.9, "LC-ωPBE-D3(BJ)": 71.5, "ωB97M-V in C-PCM": 58.6}, "energy_without_thermal_terms_by_ωB97M-V_kJ_per_mol": -15.9, "note": "By ωB97M-V, with the thermal terms, it lies under a neighbouring minimum, and so is no barrier from that side.", "centre": "Si2", "centre's_charge": 1.69, "centre's_neighbours": [{"atoms": "Si2–O6", "group": "O(Si), which leaves", "length_ang": 1.767, "bond_order": 0.55, "charge": -1.05, "hydrogen_bonds_accepted": 0}, {"atoms": "Si2–C1", "group": "CH₃", "length_ang": 1.879, "bond_order": 0.79, "charge": -0.9, "angle_from_the_leaving_atom": 97}, {"atoms": "Si2–C3", "group": "CH₃", "length_ang": 1.878, "bond_order": 0.8, "charge": -0.9, "angle_from_the_leaving_atom": 96}, {"atoms": "Si2–O4", "group": "O(Si)", "length_ang": 1.694, "bond_order": 0.67, "charge": -1.0, "hydrogen_bonds_accepted": 0, "angle_from_the_leaving_atom": 91}, {"atoms": "Si2–F8", "group": "F", "length_ang": 1.939, "bond_order": 0.3, "charge": -0.61, "hydrogen_bonds_accepted": 2, "angle_from_the_leaving_atom": 175}]}, {"point": "intermediate 1", "what": "an adduct", "molecules": "Si₃C₂H₁₂O₂F⁻ + 3 H₂O", "free_energy_at_25_C_kJ_per_mol": {"ωB97M-V": 64.0, "PBE0-D3(BJ)": 74.6, "r²SCAN-D4": 64.7, "LC-ωPBE-D3(BJ)": 76.2, "ωB97M-V in C-PCM": 61.8}, "energy_without_thermal_terms_by_ωB97M-V_kJ_per_mol": -13.9, "centre": "Si2", "centre's_charge": 1.68, "centre's_neighbours": [{"atoms": "Si2–O6", "group": "O(Si), which leaves", "length_ang": 1.773, "bond_order": 0.54, "charge": -1.05, "hydrogen_bonds_accepted": 0}, {"atoms": "Si2–C1", "group": "CH₃", "length_ang": 1.877, "bond_order": 0.8, "charge": -0.9, "angle_from_the_leaving_atom": 95}, {"atoms": "Si2–C3", "group": "CH₃", "length_ang": 1.877, "bond_order": 0.8, "charge": -0.9, "angle_from_the_leaving_atom": 95}, {"atoms": "Si2–O4", "group": "O(Si)", "length_ang": 1.71, "bond_order": 0.64, "charge": -0.98, "hydrogen_bonds_accepted": 1, "angle_from_the_leaving_atom": 90}, {"atoms": "Si2–F8", "group": "F", "length_ang": 1.93, "bond_order": 0.33, "charge": -0.65, "hydrogen_bonds_accepted": 1, "angle_from_the_leaving_atom": 174}]}, {"point": "saddle 1", "what": "Between the two ends of its descents, Si2–O6 breaks.", "unstable_mode_per_cm": "123i", "that_mode_mostly_changes": ["Si2–O6"], "free_energy_at_25_C_kJ_per_mol": {"ωB97M-V": 82.4, "PBE0-D3(BJ)": 88.5, "r²SCAN-D4": 78.7, "LC-ωPBE-D3(BJ)": 93.9, "ωB97M-V in C-PCM": 81.2}, "energy_without_thermal_terms_by_ωB97M-V_kJ_per_mol": 5.4, "centre": "Si2", "centre's_charge": 1.72, "centre's_neighbours": [{"atoms": "Si2–O6", "group": "O(Si), which leaves", "length_ang": 2.37, "bond_order": 0.18, "charge": -1.02, "hydrogen_bonds_accepted": 2}, {"atoms": "Si2–C1", "group": "CH₃", "length_ang": 1.864, "bond_order": 0.82, "charge": -0.9, "angle_from_the_leaving_atom": 82}, {"atoms": "Si2–C3", "group": "CH₃", "length_ang": 1.863, "bond_order": 0.82, "charge": -0.9, "angle_from_the_leaving_atom": 83}, {"atoms": "Si2–O4", "group": "O(Si)", "length_ang": 1.655, "bond_order": 0.71, "charge": -1.0, "hydrogen_bonds_accepted": 0, "angle_from_the_leaving_atom": 81}, {"atoms": "Si2–F8", "group": "F", "length_ang": 1.697, "bond_order": 0.53, "charge": -0.64, "hydrogen_bonds_accepted": 0, "angle_from_the_leaving_atom": 178}]}, {"point": "the products' complex", "molecules": "Si₂C₂H₉OF + SiH₃O⁻ + 3 H₂O", "free_energy_at_25_C_kJ_per_mol": {"ωB97M-V": 57.2, "PBE0-D3(BJ)": 56.7, "r²SCAN-D4": 51.1, "LC-ωPBE-D3(BJ)": 63.6, "ωB97M-V in C-PCM": 64.6}, "energy_without_thermal_terms_by_ωB97M-V_kJ_per_mol": -5.3, "centre": "Si2", "centre's_charge": 1.78, "centre's_neighbours": [{"atoms": "Si2–O6", "group": "O(Si), which leaves", "length_ang": 4.166, "bond_order": 0, "charge": -1.04, "hydrogen_bonds_accepted": 3}, {"atoms": "Si2–C1", "group": "CH₃", "length_ang": 1.844, "bond_order": 0.82, "charge": -0.93}, {"atoms": "Si2–C3", "group": "CH₃", "length_ang": 1.841, "bond_order": 0.84, "charge": -0.93}, {"atoms": "Si2–O4", "group": "O(Si)", "length_ang": 1.647, "bond_order": 0.73, "charge": -1.0, "hydrogen_bonds_accepted": 1}, {"atoms": "Si2–F8", "group": "F", "length_ang": 1.639, "bond_order": 0.61, "charge": -0.59, "hydrogen_bonds_accepted": 0}], "imaginary_modes_counted_as_real_per_cm": ["54i", "44i"]}], "barrier": {"at_25_C_kJ_per_mol": {"ωB97M-V": 82.4, "PBE0-D3(BJ)": 88.5, "r²SCAN-D4": 78.7, "LC-ωPBE-D3(BJ)": 93.9, "ωB97M-V in C-PCM": 81.2}, "range_over_the_methods_kJ_per_mol": 15.2, "that_range_as_percent_of_ωB97M-V's_barrier": 18, "by_ωB97M-V_it_runs": "from the separate reactants to saddle 1", "its_parts_by_ωB97M-V_kJ_per_mol": {"energy_in_a_vacuum": -68.6, "the_continuum": 73.9, "zero_point_energy": 12.7, "thermal_enthalpy": -5.1, "minus_T_times_entropy": 69.4}, "the_same_rise_by_the_structures'_B3LYP-D4_kJ_per_mol": 98.6}, "rates": [{"celsius": 25, "barrier_by_ωB97M-V_kJ_per_mol": 82.4, "log10_of_the_rate_per_second_with_1_mol_per_L_of_etchant": {"ωB97M-V": -1.6, "PBE0-D3(BJ)": -2.7, "r²SCAN-D4": -1.0, "LC-ωPBE-D3(BJ)": -3.7, "ωB97M-V in C-PCM": -1.4}, "log10_of_the_dilute_rate_constant_from_the_separate_reactants_by_ωB97M-V_L_per_mol_s": -1.6}, {"celsius": 80, "barrier_by_ωB97M-V_kJ_per_mol": 94.5, "log10_of_the_rate_per_second_with_1_mol_per_L_of_etchant": {"ωB97M-V": -1.1, "PBE0-D3(BJ)": -2.0, "r²SCAN-D4": -0.6, "LC-ωPBE-D3(BJ)": -2.8, "ωB97M-V in C-PCM": -0.9}}], "net_reaction": {"about": "That bond's reaction with the neutral reagent, between separate molecules in the continuum with no explicit water, each at 1 mol/L but for water, which is pure. Against eight measured equilibria, ωB97M-V's net reactions are 28 kJ/mol (109%) too favourable for the four in which HF replaces a borate's OH, and 6 (47%) off on average for the rest. Against the NBS tables (Wagman et al., J. Phys. Chem. Ref. Data 11, Suppl. 2, 1982), ωB97M-V in SMD hydrates a lone HF 14 kJ/mol (43%) too weakly, and a water 4 kJ/mol (16%) too strongly, which by itself makes the side with HF too high.", "smiles": "C[Si](C)(O[SiH3])O[SiH3] + F >> C[Si](C)(F)O[SiH3] + O[SiH3]", "free_energy_at_25_C_kJ_per_mol": {"ωB97M-V": -33.5, "PBE0-D3(BJ)": -30.7, "r²SCAN-D4": -35.9, "LC-ωPBE-D3(BJ)": -29.4, "CCSD(T)": -31.5, "ωB97M-V in C-PCM": -30.3}, "energy_without_thermal_terms_by_ωB97M-V_kJ_per_mol": -27.9}, "other_saddles_or_held_points": {"about": "These are the structures' own B3LYP-D4 energies, with no thermal terms, above the reactants' complex. None is on the paths above.", "list": [{"between": ["intermediate 1", "a side reaction's product"], "is_a_saddle": true, "energy_kJ_per_mol": 60.3, "changing_bonds_ang": ["Si–F 2.15", "Si–F 2.10"]}, {"between": ["the reactants' complex", "the products' complex"], "is_a_saddle": true, "energy_kJ_per_mol": 101.9, "changing_bonds_ang": ["Si–O 2.81"]}]}, "starts_in_the_search": 30851, "series": ["Si–OSiH₃, with OSiH₃ or CH₃ on the centre, in which what changes is the number of CH₃ groups on the centre", "Si(OSiH₃)(CH₃)₂–OSiH₃ with each etchant"], "structures_ang": {"the separate cluster": ["C -1.572 1.628 0.412", "Si -0.654 0.031 0.231", "C -1.641 -1.465 0.690", "O -0.152 -0.156 -1.334", "Si 0.835 0.438 -2.504", "O 0.704 0.120 1.170", "Si 2.152 -0.590 1.481", "H -1.893 1.777 1.455", "H -0.937 2.481 0.121", "H -2.470 1.632 -0.228", "H -1.970 -1.404 1.740", "H -1.042 -2.383 0.568", "H -2.537 -1.551 0.054", "H 1.869 1.322 -1.912", "H 0.035 1.211 -3.486", "H 1.493 -0.697 -3.194", "H 2.874 -0.858 0.212", "H 1.954 -1.871 2.204", "H 2.950 0.334 2.321"], "the reactants' complex": ["C 1.944 1.770 -1.473", "Si 0.478 1.160 -0.520", "C -0.730 2.470 -0.044", "O -0.323 0.013 -1.414", "Si -0.059 -1.245 -2.451", "O 1.005 0.405 0.864", "Si 2.216 -0.631 1.310", "F -2.531 -1.353 1.941", "O -0.667 -3.061 1.366", "O -3.071 -0.422 -0.429", "O -1.014 0.489 2.989", "H 2.637 0.947 -1.713", "H 1.625 2.236 -2.420", "H 2.495 2.523 -0.886", "H -1.590 2.045 0.496", "H -1.105 2.985 -0.944", "H -0.247 3.218 0.605", "H -0.087 -2.519 -1.692", "H -1.139 -1.248 -3.463", "H 1.259 -1.095 -3.112", "H 1.903 -1.145 2.660", "H 2.306 -1.749 0.339", "H 3.509 0.094 1.335", "H -1.389 -2.402 1.570", "H -0.427 -2.890 0.444", "H -2.879 -0.776 0.483", "H -2.196 -0.174 -0.777", "H -1.614 -0.210 2.611", "H -0.307 0.568 2.325"], "held point 1": ["C -1.982 0.646 1.050", "Si -0.990 0.496 -0.539", "C -0.185 1.992 -1.340", "O -0.487 -1.049 -1.018", "Si 0.671 -2.106 -0.553", "O -2.375 0.416 -1.634", "Si -2.934 -0.811 -2.541", "F 0.574 0.436 0.606", "O 3.088 1.129 0.141", "O 3.687 -0.168 2.585", "O 0.908 -0.394 3.105", "H -1.953 -0.315 1.590", "H -1.554 1.404 1.724", "H -3.037 0.896 0.862", "H 0.201 2.697 -0.588", "H -0.877 2.528 -2.006", "H 0.677 1.662 -1.945", "H 2.046 -1.617 -0.823", "H 0.467 -3.341 -1.356", "H 0.562 -2.479 0.881", "H -4.193 -0.360 -3.199", "H -2.002 -1.222 -3.628", "H -3.269 -2.029 -1.752", "H 2.127 0.924 0.247", "H 3.148 2.092 0.224", "H 3.591 0.302 1.727", "H 2.756 -0.305 2.866", "H 0.706 -0.102 2.183", "H 0.629 -1.321 3.132"], "intermediate 1": ["C -1.989 0.301 2.134", "Si -0.873 0.476 0.635", "C -0.124 2.125 0.143", "O -0.317 -0.965 -0.100", "Si 0.566 -2.218 0.496", "O -2.201 0.571 -0.537", "Si -3.015 -0.601 -1.316", "F 0.655 0.230 1.786", "O 3.038 0.928 0.971", "O 0.712 -0.367 -2.675", "O 3.086 0.783 -1.761", "H -2.548 -0.648 2.063", "H -1.458 0.316 3.095", "H -2.740 1.108 2.130", "H 0.346 2.637 0.996", "H -0.876 2.793 -0.304", "H 0.662 1.960 -0.613", "H 2.024 -1.951 0.506", "H 0.329 -3.364 -0.421", "H 0.124 -2.620 1.854", "H -4.303 -0.039 -1.809", "H -2.287 -1.130 -2.502", "H -3.343 -1.762 -0.441", "H 2.139 0.647 1.291", "H 3.653 0.285 1.353", "H 1.557 0.037 -2.369", "H 0.243 -0.581 -1.843", "H 3.085 0.811 -0.770", "H 3.853 0.239 -1.994"], "saddle 1": ["C 0.207 2.439 -0.326", "Si 0.196 1.204 1.070", "C -1.293 0.895 2.148", "O 1.231 -0.080 0.936", "Si 2.786 -0.519 0.706", "O -1.034 -0.085 -0.494", "Si -2.564 0.156 -0.948", "F 1.123 2.094 2.178", "O -0.613 -2.478 0.565", "O 0.623 -0.487 -2.498", "O 1.001 -3.119 -1.652", "H -0.816 2.702 -0.633", "H 0.715 2.017 -1.206", "H 0.730 3.363 -0.032", "H -2.185 1.392 1.735", "H -1.130 1.284 3.165", "H -1.513 -0.180 2.213", "H 3.687 0.180 1.658", "H 2.898 -1.981 0.926", "H 3.226 -0.198 -0.676", "H -3.535 -0.657 -0.152", "H -2.787 -0.210 -2.381", "H -3.003 1.579 -0.809", "H 0.002 -2.320 1.296", "H -0.777 -1.560 0.188", "H 0.012 -0.283 -1.721", "H 1.390 0.090 -2.377", "H 0.964 -2.215 -2.039", "H 0.458 -3.022 -0.838"], "the products' complex": ["C 1.165 -1.607 -1.463", "Si 0.836 0.119 -2.024", "C 1.918 1.423 -1.304", "O -0.745 0.529 -1.809", "Si -2.280 0.101 -2.255", "O -0.317 -0.163 1.969", "Si -1.222 -1.470 1.709", "F 1.059 0.138 -3.648", "O -0.953 2.098 0.728", "O -0.418 1.047 4.329", "O 2.320 -0.344 1.980", "H 2.186 -1.913 -1.742", "H 0.451 -2.315 -1.913", "H 1.077 -1.674 -0.368", "H 1.662 2.415 -1.708", "H 1.807 1.452 -0.209", "H 2.975 1.211 -1.536", "H -2.378 -1.369 -2.413", "H -2.609 0.756 -3.544", "H -3.210 0.571 -1.206", "H -1.942 -1.431 0.399", "H -2.280 -1.658 2.753", "H -0.421 -2.734 1.698", "H -0.907 1.843 -0.207", "H -0.719 1.249 1.205", "H -0.390 0.591 3.436", "H -0.567 1.981 4.123", "H 1.318 -0.289 1.944", "H 2.585 -0.558 1.075"]}, "run_times": ["search by a learned potential (OrbMol-v2) plus a model of solvation, 3 runs (29 atoms): 656 to 1,231 s each on 32 vCPUs (AMD EPYC, Intel Xeon).", "convergence of saddles, with the descents to their ends, by B3LYP-D4 in C-PCM water, in PySCF, 8 runs (29 atoms): 481 to 2,044 s each on 8 vCPUs (AMD EPYC, Intel Xeon).", "relaxation of the lowest candidates by B3LYP-D4 in C-PCM water, in PySCF, 6 runs (19 to 29 atoms): 190 to 679 s each on 8 vCPUs (AMD EPYC, Intel Xeon).", "vibrations by B3LYP-D4 in C-PCM water, in PySCF, 6 runs (29 atoms): 411 to 681 s each on 32 vCPUs (AMD EPYC, Intel Xeon).", "def2-TZVPD single points in PySCF, in four functionals in SMD water, and in ωB97M-V also in C-PCM and a vacuum, 11 runs (2 to 29 atoms): 11 to 2,076 s each on 4 vCPUs (AMD EPYC, Intel Xeon).", "search by a learned potential (OrbMol-v2) plus a model of solvation, 5 runs (10 to 29 atoms): 97 to 834 s each on 16 vCPUs (AMD EPYC, Intel Xeon).", "relaxed scan of a bond by B3LYP-D4 in C-PCM water, in PySCF (29 atoms): 235 s on 8 vCPUs (Intel Xeon).", "vibrations by B3LYP-D4 in C-PCM water, in PySCF, 2 runs (15 to 19 atoms): 158 to 232 s each on 16 vCPUs (AMD EPYC, Intel Xeon).", "relaxation of the lowest candidates by B3LYP-D4 in C-PCM water, in PySCF, 4 runs (2 to 15 atoms): 12 to 198 s each on 4 vCPUs (AMD EPYC, Intel Xeon).", "vibrations by B3LYP-D4 in C-PCM water, in PySCF, 3 runs (2 to 10 atoms): 7 to 75 s each on 4 vCPUs (AMD EPYC, Intel Xeon).", "search by a learned potential (OrbMol-v2) plus a model of solvation, 2 runs (2 to 6 atoms): 11 to 18 s each on 4 vCPUs (AMD EPYC)."]}